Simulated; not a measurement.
{"formula": "CsNiCl3", "space_group": "P6_3/mmc", "property": "effective masses", "method": {"name": "r²SCAN+U+rVV10 without spin–orbit coupling or phonons, as the bare bands' conductivity masses, averaged over each edge's carriers at 300 K", "program": "The DFT code and BoltzTraP2 26.3.1"}, "notes": ["A carrier's mass is the harmonic mean over directions.", "The distance to the next band is the least at one k-point, among the states within 0.1 eV of the edge.", "The masses are averaged over magnetic domains.", "Spin–orbit coupling splits a degenerate valence top, and can make the holes' density-of-states mass lighter.", "The moments are held in their order, which a real crystal may have lost at 300 K. Another order, even of nearly the same energy, can halve or double a heavy mass.", "These masses can depend strongly on the U, and with the same U two codes differed by a quarter in one of our tests. Real carriers in such a crystal may hop as small polarons, which are left out.", "The remaining notes are on the crystal's structure and ground state.", "In our tests on five chlorides and bromides, the gap in r²SCAN with a U was up to 1.5 eV too narrow.", "r²SCAN+U+rVV10 can choose the wrong magnetic order, or give one to a crystal that really has none."], "caution": "Some of these results are doubtful; see the notes after them.", "values": {"electron_mass_mₑ": 13, "electron_masses_by_direction_mₑ": {"in the ab plane": 11, "along c": 24}, "electron_density_of_states_mass_mₑ": 13, "effective_density_of_conduction_states_at_300_K_per_cm3": 1.2e+21, "distance_to_the_next_conduction_band_of_its_spin_eV": 0.0, "hole_mass_mₑ": 4.5, "hole_masses_by_direction_mₑ": {"in the ab plane": 5.0, "along c": 3.7}, "hole_density_of_states_mass_mₑ": 9.6, "effective_density_of_valence_states_at_300_K_per_cm3": 7.5e+20, "distance_to_the_next_valence_band_of_its_spin_eV": 0.0}, "structure": {"cell": {"a": 7.114, "c": 5.914}, "sites": [["Cs", "2c", "1/3", "2/3", 0.25], ["Ni", "2a", 0, 0, 0], ["Cl", "6h", 0.845, 0.69, 0.25]], "relaxed_in": "r²SCAN+U+rVV10 (U = 2.4 eV on Ni)", "starting_structure": "a measured one from the Crystallography Open Database"}, "ground_state": {"method": "r²SCAN+U+rVV10", "program": "dft", "energy_above_hull_meV_per_atom": 0, "magnetic_order": "antiferromagnetic"}, "notes_on_the_results": {"notes": ["Two bands of one spin meet at the valence top.", "The magnetic cell is twice as large as the crystal's primitive cell. That folds the bands, so the next band can be the same one, brought from another wavevector."], "on_the_method": {"known_error": "We have no test on magnets or on bands as narrow as its electrons' and holes', whose masses depend strongly on the functional and the U, and whose real carriers often hop as small polarons."}}, "run_times": {"this_property": ["r²SCAN+U+rVV10 single point with band energies, 6 runs (20 atoms, 126 k-points, spin-polarised): from 23 s (bands at 28 k-points) to 94 s (bands at 320 k-points) on 16 vCPUs (AMD EPYC), summing to 5.3 min.", "BoltzTraP2, band interpolation and Boltzmann transport (20 atoms, 22 bands, 451 irreducible k-points): 15 s on 4 vCPUs (Intel Xeon).", "Together these used 85 vCPU-minutes."]}}